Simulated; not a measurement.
{"material": "amorphous C₃₀Si₂₇N₂₅B₁₈ at 2.286 g/cm³", "family": "covalent amorphous films", "design": {"base": "Si", "second": "C", "second_percent": 30, "third": "B", "third_percent": 18, "fourth": "N", "fourth_percent": 25, "packing": 78}, "nominal_atomic_percent": {"B": 18.0, "C": 30.0, "N": 25.0, "Si": 27.0}, "method": "One cell of this glass, which learned potentials quenched from the melt and DFT then relaxed. One cell's values scatter about the glass's. Springs hindered gas molecules from forming while it was hot, and where there is Si they also hinder any O from bonding to C or H. The density is an input. So fast a quench leaves far more dangling bonds than a real film has, and the composition may really crystallise or unmix. VASP then calculated the cells in r²SCAN+rVV10 at one k-point, without spin. A cell counts as relaxed if no force is over 0.15 eV/Å. A learned potential proposes how the ions follow a strain or a field, and directions in which it slides are pinned. That can leave one cell's modulus a fifth too high. The moduli are Voigt's averages, an upper bound. Neighbours are counted within 0.4 Å of the sum of their covalent radii but not across four-membered rings, and their means are over the atoms other than hydrogen. The mean bond length averages each kind of bond's median, and leaves out bonds to hydrogen. The formation energy is from the elements' crystals and molecules, whose runs had their own cutoff and k-meshes, with no correction. The electrons' responses are plain r²SCAN's. The spectrum is of independent electrons on a finer mesh, with the empty bands raised by HSE06's shift. The index is at 633 nm, from ε∞ in a finite field, with that spectrum's dispersion. A defect's absorption can pull a cell's index below √ε∞.", "check_against_measurements": {"summary": "Against measurements on deposited films, at their measured densities, this method's mean error, and its root-mean-square error in a change, were: Young's modulus 15% high and 31% (9 cases, and 4 with no value); index 31% high and 76% (10 cases, and 7 with no value); dielectric constant κ 4% low and 23% (13 cases, and 1 with no value). Over amorphous materials of all sorts, they were 1% high and 2% for 50 bond lengths, and 1% high and 13% for 53 coordination numbers. The index did no better than predicting no change. No formation energy or thermal conductivity was compared.", "properties": {"Young's modulus": {"bar": "missed, with an error in a change of 31%, against a bar of 22% and 143% for predicting no change", "least_change_taken_as_resolved": "37%"}, "dielectric constant κ": {"bar": "missed, with an error in a change of 23%, against a bar of 15% and 40% for predicting no change", "least_change_taken_as_resolved": "27%"}, "mean bond length": {"bar": "missed, with an error in a change of 2.7% among films, against a bar of 2% and 22% for predicting no change", "least_change_taken_as_resolved": "4%"}, "mean coordination number": {"bar": "missed, with an error in a change of 13% (15% among films), against a bar of 10% and 69% for predicting no change", "least_change_taken_as_resolved": "17%"}}, "failed": {"refractive index": "an error in a change of 76%, against a bar of 3.5% and 18% for predicting no change"}}, "atoms_in_the_cell": {"B": 18, "C": 31, "N": 26, "Si": 28}, "density_g_per_cm3": 2.286, "youngs_modulus_gpa": 183.33, "mean_coordination": 3.417, "mean_bond_length_angstrom": 1.713, "formation_energy_ev_per_atom": -0.196, "pressure_gpa": -4.106, "bulk_modulus_gpa": 108.681, "shear_modulus_gpa": 75.206, "hse06_gap_between_levels_at_gamma_ev": 0.157, "failures": ["It gave no response to a field. Its gap in r²SCAN is under 0.25 eV, which is too narrow for a finite field."], "structure_from_the_learned_potential": {"cubic_cell_side_angstrom": 10.765, "positions_angstrom": {"B": [[0.904, 3.881, 3.211], [4.56, 3.925, 5.535], [4.659, 3.647, 9.419], [6.387, 10.75, 1.384], [1.651, 1.948, 5.06], [9.511, 10.418, 10.586], [9.402, 8.811, 6.781], [3.083, 6.797, 10.013], [2.192, 8.226, 3.438], [2.147, 0.756, 7.295], [8.376, 4.758, 6.412], [2.168, 5.886, 7.809], [3.435, 3.37, 3.518], [8.322, 8.677, 9.132], [2.818, 9.051, 5.802], [2.63, 8.415, 1.098], [3.201, 10.098, 8.207], [8.068, 2.517, 5.533]], "C": [[9.305, 4.102, 0.064], [0.706, 0.713, 1.184], [8.696, 5.161, 3.116], [7.877, 4.483, 7.917], [7.688, 6.286, 10.35], [5.701, 6.194, 3.749], [3.108, 6.846, 8.594], [3.276, 6.924, 0.758], [5.553, 0.031, 8.141], [6.781, 10.452, 3.751], [10.214, 0.967, 0.281], [6.314, 4.295, 1.314], [4.814, 3.036, 4.31], [7.38, 8.409, 2.491], [6.845, 9.802, 2.551], [4.671, 9.468, 8.512], [7.483, 1.974, 9.898], [7.951, 7.72, 10.197], [3.62, 5.145, 5.798], [4.908, 7.243, 0.656], [6.717, 9.904, 5.072], [2.01, 2.884, 3.763], [3.193, 9.605, 0.38], [7.451, 1.752, 6.696], [0.694, 5.695, 8.31], [7.145, 8.597, 5.162], [2.442, 10.065, 6.914], [2.644, 0.706, 8.931], [7.867, 7.996, 3.938], [5.021, 3.883, 7.003], [4.184, 3.198, 7.985]], "N": [[2.009, 2.007, 6.474], [10.342, 9.641, 3.394], [9.878, 9.331, 0.709], [7.879, 2.314, 4.084], [2.531, 5.034, 6.639], [6.297, 1.393, 1.766], [5.288, 1.642, 4.664], [10.454, 3.044, 3.045], [8.936, 3.721, 5.596], [5.936, 6.858, 7.488], [5.348, 4.895, 9.477], [10.217, 9.02, 5.756], [1.588, 8.531, 2.121], [6.081, 10.28, 0.051], [3.89, 8.047, 5.974], [3.04, 7.063, 3.534], [8.01, 6.057, 5.845], [9.655, 6.743, 1.416], [0.823, 0.884, 4.519], [2.009, 9.063, 4.59], [3.67, 4.492, 2.635], [1.034, 5.268, 2.739], [8.554, 10.114, 9.483], [4.754, 2.486, 10.282], [8.464, 8.353, 7.643], [10.352, 5.745, 8.706]], "Si": [[9.026, 3.551, 3.826], [0.786, 1.695, 2.914], [10.299, 6.204, 2.896], [9.214, 2.363, 10.663], [4.442, 7.815, 7.637], [5.39, 4.483, 2.904], [7.306, 7.443, 6.639], [8.518, 5.283, 1.206], [6.197, 2.609, 0.518], [7.018, 0.177, 9.488], [8.804, 5.113, 9.426], [2.324, 3.435, 7.48], [0.576, 10.0, 4.754], [7.608, 2.674, 8.181], [2.213, 0.251, 10.692], [4.329, 1.496, 8.844], [6.531, 1.435, 3.513], [7.576, 6.186, 4.159], [8.739, 8.098, 0.995], [0.31, 9.688, 1.855], [5.779, 7.427, 2.31], [4.108, 6.712, 4.856], [6.057, 5.163, 7.922], [6.119, 0.588, 6.269], [6.018, 5.668, 0.091], [9.718, 8.206, 4.116], [2.671, 5.849, 2.336], [4.813, 9.162, 10.421]]}}, "structure_relaxed_by_dft": {"cubic_cell_side_angstrom": 10.765, "positions_angstrom": {"B": [[0.9, 3.881, 3.232], [4.576, 3.911, 5.509], [4.655, 3.645, 9.404], [6.406, 10.751, 1.374], [1.626, 1.93, 5.073], [9.492, 10.424, 10.592], [9.445, 8.797, 6.809], [3.051, 6.795, 10.005], [2.201, 8.224, 3.45], [2.132, 0.715, 7.325], [8.394, 4.774, 6.423], [2.167, 5.857, 7.779], [3.41, 3.334, 3.538], [8.323, 8.679, 9.144], [2.813, 9.04, 5.809], [2.62, 8.399, 1.107], [3.185, 10.092, 8.219], [8.05, 2.542, 5.528]], "C": [[9.31, 4.118, 0.05], [0.706, 0.708, 1.177], [8.696, 5.179, 3.109], [7.872, 4.506, 7.916], [7.672, 6.294, 10.401], [5.723, 6.168, 3.753], [3.105, 6.802, 8.569], [3.246, 6.9, 0.757], [5.545, 0.053, 8.113], [6.825, 10.447, 3.72], [10.204, 0.977, 0.273], [6.307, 4.271, 1.335], [4.787, 2.978, 4.334], [7.365, 8.381, 2.494], [6.906, 9.809, 2.517], [4.654, 9.477, 8.502], [7.476, 1.993, 9.892], [7.937, 7.722, 10.209], [3.677, 5.126, 5.837], [4.868, 7.238, 0.666], [6.726, 9.914, 5.063], [1.993, 2.875, 3.798], [3.183, 9.592, 0.393], [7.423, 1.788, 6.685], [0.681, 5.73, 8.289], [7.164, 8.622, 5.178], [2.431, 10.041, 6.927], [2.656, 0.718, 8.936], [7.866, 8.004, 3.946], [5.011, 3.996, 6.965], [4.182, 3.218, 7.944]], "N": [[1.967, 1.984, 6.503], [10.333, 9.633, 3.391], [9.877, 9.338, 0.702], [7.871, 2.336, 4.066], [2.481, 4.994, 6.572], [6.296, 1.399, 1.755], [5.294, 1.612, 4.663], [10.451, 3.047, 3.045], [8.941, 3.734, 5.595], [5.974, 6.892, 7.52], [5.339, 4.892, 9.481], [10.226, 8.975, 5.751], [1.594, 8.528, 2.134], [6.05, 10.31, 0.036], [3.899, 8.042, 5.977], [3.083, 7.069, 3.529], [8.043, 6.078, 5.857], [9.698, 6.751, 1.407], [0.817, 0.869, 4.529], [1.999, 9.043, 4.607], [3.653, 4.463, 2.66], [1.029, 5.278, 2.786], [8.538, 10.12, 9.484], [4.751, 2.489, 10.262], [8.507, 8.339, 7.671], [10.342, 5.817, 8.7]], "Si": [[9.024, 3.568, 3.823], [0.776, 1.69, 2.932], [10.309, 6.229, 2.914], [9.209, 2.372, 10.646], [4.456, 7.816, 7.634], [5.369, 4.455, 2.916], [7.333, 7.467, 6.648], [8.549, 5.302, 1.211], [6.189, 2.61, 0.51], [7.0, 0.199, 9.475], [8.779, 5.122, 9.43], [2.404, 3.411, 7.401], [0.568, 9.987, 4.758], [7.615, 2.684, 8.176], [2.213, 0.251, 10.705], [4.339, 1.508, 8.833], [6.547, 1.429, 3.487], [7.59, 6.189, 4.171], [8.747, 8.099, 1.005], [0.312, 9.689, 1.857], [5.796, 7.355, 2.288], [4.15, 6.709, 4.867], [6.063, 5.197, 7.931], [6.11, 0.604, 6.239], [6.004, 5.638, 0.109], [9.709, 8.207, 4.12], [2.666, 5.838, 2.353], [4.799, 9.172, 10.41]]}}, "run_times": ["melt and quenches on learned NEPs in LAMMPS, and an anneal on PET-MAD-S 1.6, 6 runs (97 to 103 atoms): 4,719 to 5,438 s each on 4 vCPUs (AMD EPYC).", "r²SCAN+rVV10 relaxation in VASP, 6 runs (97 to 103 atoms): 478 to 3,373 s each on 16 vCPUs (AMD EPYC, Intel Xeon).", "r²SCAN response to a field in VASP, 2 runs (97 to 99 atoms): 1,962 to 2,216 s each on 16 vCPUs (AMD EPYC).", "r²SCAN response to a field in VASP (again, by damped steps, as the Born charges had missed their sum rule), 2 runs (97 to 99 atoms): 3,519 to 4,771 s each on 16 vCPUs (AMD EPYC).", "r²SCAN+rVV10 force constants in VASP, 2 runs (97 to 99 atoms): 340 to 974 s each on 16 vCPUs (AMD EPYC, Intel Xeon).", "r²SCAN+rVV10 elastic constants in VASP, 6 runs (97 to 103 atoms): 687 to 2,930 s each on 16 vCPUs (AMD EPYC, Intel Xeon).", "HSE06 levels in VASP, 4 runs (97 to 103 atoms): 79 to 845 s each on 16 vCPUs (AMD EPYC).", "r²SCAN optical spectrum in VASP, 4 runs (97 to 103 atoms): 217 to 500 s each on 16 vCPUs (Intel Xeon).", "r²SCAN response to a field in VASP, with no result, 2 runs: 48 to 57 s each on 16 vCPUs (Intel Xeon)."]}